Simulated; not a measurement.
{"formula": "CaGa4O7", "space_group": "C2/c", "property": "quasiparticle band gap", "method": {"name": "G₀W₀ from r²SCAN, without phonons or spin–orbit coupling, but for the values that name the coupling", "program": "dft", "known_error": "In our tests on 25 oxides such as SnO₂, CaO and LaAlO₃, G₀W₀ from r²SCAN missed 12 measured band gaps by 0.4 eV on average, either way, and lay 0.3 above 13 edges of absorption."}, "notes": ["For the gap with spin–orbit coupling, each band edge is moved as the coupling moves it in r²SCAN.", "Excitons absorb light below this gap: by some tens of meV in a covalent semiconductor, by up to several tenths of an eV in an oxide, and by 1 to 4 eV where molecular ions or separate groups, such as NO₂⁻ or VO₄³⁻, hold them.", "The DFT code gives the quasiparticle levels, and our own scripts extrapolate them in plane waves and k-points and interpolate them onto a denser mesh of k-points.", "Coordinates of k are in the reciprocal axes of the conventional cell."], "caution": "Some of these results are doubtful; see the notes after them.", "structure": {"cell": {"a": 13.113, "b": 9.119, "c": 5.617, "beta": 104.78}, "sites": [["Ca", "4e", 0, 0.2066, 0.25], ["Ga", "8f", 0.121, 0.4365, 0.7447], ["Ga", "8f", 0.16, 0.0852, 0.8134], ["O", "4e", 0, 0.464, 0.25], ["O", "8f", 0.1136, 0.25, 0.6355], ["O", "8f", 0.1141, 0.0659, 0.0935], ["O", "8f", 0.1929, 0.4384, 0.0801]], "relaxed_in": "r²SCAN", "starting_structure": "a measured one from the Crystallography Open Database"}, "values": {"band_gap_eV": 5.31, "gap_type": "indirect, but nearly direct", "valence_top_at": "zone-boundary point k = (0.5, 0.5, 0)", "conduction_bottom_at": "Γ", "least_direct_gap_eV": 5.33, "least_direct_gap_at": "Γ", "numerical_error_eV": 0.08, "quasiparticle_weight_at_valence_top": 0.77, "quasiparticle_weight_at_conduction_bottom": 0.85, "gap_between_the_same_states_in_r²SCAN_eV": 3.35, "gap_between_the_same_states_with_bare_exchange_eV": 12.8, "band_gap_with_spin_orbit_eV": 5.31, "least_direct_gap_with_spin_orbit_eV": 5.33}, "ground_state": {"method": "r²SCAN", "program": "dft", "energy_above_hull_meV_per_atom": 0, "band_gap_eV": 3.33, "magnetic_order": "none"}, "notes_on_the_results": {"notes": ["Other k-points, in another valley or along a flat band, lie so near an edge in energy that whether the gap is direct is too close to tell. Taken at face value, the valence band is about as high at a point near k = (0, 0.67, 0) as at the zone-boundary point k = (0.5, 0.5, 0).", "In r²SCAN the valence-band top is at Γ, where G₀W₀'s band is too near its own top to tell which is higher.", "On 24 k-points, with the screening and the empty bands cut off at 100 eV, G₀W₀'s gap is an unconverged 4.90 eV. Extrapolating the mesh, from 9 and 24 points, changes that by −0.02 eV. Extrapolating the basis, by runs with harder PAW files and cutoffs of up to 260 eV on a coarser mesh, and by a remainder that is fitted to higher cutoffs in small cells, changes it by +0.42 eV. The numerical error is about ±0.08 eV, mostly from the basis.", "Spin–orbit coupling changes r²SCAN's gap by under 0.02 eV."]}, "run_times": {"this_property": ["G₀W₀@r²SCAN quasiparticle energies with their ground state, 3 runs (24 atoms): from 16 s (9 k-points, 841 bands, 100 eV screening cutoff) to 76 s (2 k-points, 3,228 bands, 260 eV screening cutoff) on 16 vCPUs (AMD EPYC), summing to 2.1 min.", "G₀W₀@r²SCAN quasiparticle energies with their ground state, 3 runs (24 atoms, 2 k-points): from 15 s (841 bands, 100 eV screening cutoff) to 62 s (1,699 bands, 165 eV screening cutoff) on 4 vCPUs (AMD EPYC), summing to 1.9 min.", "r²SCAN single point with band energies (24 atoms, 32 k-points, bands at 9 k-points): 16 s on 4 vCPUs (AMD EPYC).", "r²SCAN+SOC single point with band energies (24 atoms, 32 k-points, with a search for the band edges over many further k-points): 25 s on 16 vCPUs (AMD EPYC).", "Together these used 49 vCPU-minutes."]}}